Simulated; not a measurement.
{"formula": "Ti4MnPt5", "space_group": "Pmmm", "property": "magnetocrystalline anisotropy and orbital moments", "method": {"name": "r²SCAN with spin–orbit coupling, in the projected form, by second variation, summed by tetrahedra", "program": "dft", "known_error": "On 20 ferromagnetic metals in our tests, given their measured structures and orders, it had the measured easy direction for 16 and the anisotropy constant within a factor of two for 10, but another order can reverse its sign. r²SCAN has no unique form for spins that can tilt. On 60 random magnets with small cells, in the DFT code but with smearing, older PAW data and coarser k-meshes, the spin–orbit part in its multicollinear form, which we trust less, differed from the projected form's by a median of 21%, and had the other sign for 6. In the projected form, second variation came within 10% of self-consistent runs for 56 of the 58 of those that had both."}, "notes": ["With so heavy an element, second variation can be a third off a self-consistent result.", "An element's sites are numbered as they come in the structure.", "The remaining notes are on the crystal's structure and ground state.", "r²SCAN can give a metal moments that are too large, or that the real one lacks, and can choose the wrong order."], "caution": "The crystal's structure or ground state is in some doubt; see the notes after the results.", "values": {"anisotropy_constant_MJ_per_m3": 2.03, "anisotropy_energy_meV_per_magnetic_atom": 1.9, "easy_axis": "a", "hard_axis": "c", "direction_is_clear_of_the_k_point_error": true, "spin_magnetisation_T": 0.1, "orbital_moments_μB": {"spins along a": {"Ti1": 0.002, "Ti2": -0.002, "Mn": 0.032, "Pt1": 0.008, "Pt2": 0.019, "Pt3": 0.009}, "spins along b": {"Ti1": 0.005, "Ti2": 0.003, "Mn": 0.026, "Pt1": 0.004, "Pt2": 0.033, "Pt3": -0.001}}}, "structure": {"cell": {"a": 2.828, "b": 3.83, "c": 14.079}, "sites": [["Ti", "2q", 0, 0, 0.1974], ["Ti", "2q", 0, 0, 0.3992], ["Mn", "1a", 0, 0, 0], ["Pt", "1h", 0.5, 0.5, 0.5], ["Pt", "2t", 0.5, 0.5, 0.0994], ["Pt", "2t", 0.5, 0.5, 0.2997]], "relaxed_in": "r²SCAN", "starting_structure": "a calculated one from the Alexandria database"}, "ground_state": {"method": "r²SCAN", "program": "dft", "energy_above_hull_meV_per_atom": 21, "magnetic_order": "ferrimagnetic", "kind_of_order_is_decided_in_this_method": false}, "notes_on_the_results": {"notes": ["Spin–orbit coupling is added to the collinear state by second variation. In r²SCAN the spin moments within atomic spheres are Ti1 −0.62, Ti2 −0.61, Mn 3.97, Pt2 0.14 μB. The magnetic atoms are taken to be those of Mn.", "The easiest direction is a. Spins along b cost 1.93 meV per magnetic atom more, and along c, the hardest, 3.64. The barrier between the first two is K = 2.03 MJ/m³, to within about 0.11 from the k-points and how they are summed.", "In meV per magnetic atom, the energy along b less that along a is made of +1.82 from spin–orbit coupling in second variation with smearing, +0.03 from removing the smearing and +0.08 from the dipolar fields between the atoms (without a sample's shape). Half the change in each element's spin–orbit energy is Ti −0.03, Mn +0.08, Pt +1.58. That splits what two elements cause together equally between them, and would add up to the first part if second order were exact.", "Orbital moments are means over a site's atoms, projected on orthogonalised (Löwdin) atomic orbitals, in second variation, and positive where parallel to the atom's spin.", "The anisotropy field 2|K|/M would be 51.8 T and the hardness 16.23, but no field, magnetic hardness or energy product is given as a value where μ₀M is under 0.2 T.", "The dipolar part is summed over the spin density of the run without spin–orbit coupling. It leaves out each atom's field on itself, taking an atom to be all the points that lie nearest to it.", "In its projected form, r²SCAN sees the spin density only along the direction that is being tested, so a tilt of the spins away from that direction has no exchange field.", "The finest k-mesh has 1,120 points. The directions' energies are summed on it by tetrahedra, which have no smearing but converge more slowly with the k-mesh. The density, the spin and orbital moments and the elements' shares have a Gaussian smearing of 0.1 eV. The PAW data and the cutoff, of 627 eV, are the defaults of the DFT code.", "The anisotropy is for 0 K, and includes the dipolar energy. We haven't tested the orbital moments against measurements. The anisotropy belongs to the distorted crystal, and can be quite different in space group P4/mmm, with which the relaxation began.", "The remaining notes are on the crystal's structure and ground state.", "The crystal's relaxation began in space group P4/mmm with 10 atoms in the primitive cell, and didn't keep that symmetry.", "The magnetic order is undecided, since an order that lay near or below parallel spins in rougher runs has no final run on this structure."]}, "run_times": {"this_property": ["r²SCAN single point (20 atoms, 140 k-points, spin-polarised): 61 s on 8 vCPUs (Intel Xeon).", "NumPy and SciPy, dipolar sum over the spin density: 9 s on 8 vCPUs (Intel Xeon).", "r²SCAN single point with force-theorem magnetic anisotropy, continued from the converged state, 2 runs (20 atoms, 140 k-points, spin-polarised): 2.9 min and 11 min (1,120-point k-mesh for the non-self-consistent bands) on 8 vCPUs (Intel Xeon).", "Together these used 2.0 vCPU-hours."]}}